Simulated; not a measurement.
{"formula": "Sr2Bi2O5", "space_group": "P2_1/c", "property": "phonon spectrum", "method": {"name": "harmonic phonons by finite displacements in r²SCAN", "program": "The DFT code for the forces and phonopy 4.13 for the interpolation, with our own scripts for the force constants and sums", "known_error": "In our tests of r²SCAN on insulators without moments, the highest optical frequency at Γ, without any longitudinal shift, was typically 1.3% from the measured one (91 crystals) and the entropy at 298 K 1.2% (62), with nine in ten within about 6 and 4%, but one soft polar mode was 30% too low."}, "notes": ["The force constants are from frozen waves at 8 distinct wavevectors, on a superlattice that is at least 12 Å across.", "The LO–TO splitting is from Born charges and ε∞ found by perturbation theory with r²SCAN.", "The optical frequencies at Γ are without the shift of the longitudinal modes.", "The sums over the modes are given whether or not the crystal survives to each temperature, and leave out anharmonicity and thermal expansion.", "An instability between the calculated wavevectors could be missed, as could a weak one to a uniform strain.", "The Debye temperature is that of a Debye spectrum with the same mean frequency, and can lie far from the usual one, which rests on the sound waves.", "The dispersion's lines are in the reciprocal axes of the conventional cell, and run from Γ up to the wave that doubles the primitive cell. A point with * is interpolated, which is least sure for the lowest branches, and can make a real mode imaginary. At ζ = 0 the longitudinal modes have their shift for that direction.", "Wavevectors q are in the reciprocal axes of the conventional cell.", "The vibrations are calculated without spin–orbit coupling, which can shift them with such heavy atoms.", "The remaining notes are on the crystal's structure and ground state.", "With spin–orbit coupling a gap in r²SCAN is usually too narrow, so it needn't be nearer the real one than the gap without."], "caution": "The crystal's structure or ground state is in some doubt; see the notes after the results.", "values": {"has_imaginary_modes": false, "highest_frequency_cm-1": 640, "optical_frequencies_at_gamma_cm-1": [53, 60, 75, 77, 78, 84, 86, 91, 92, 97, 112, 115, 122, 124, 130, 138, 145, 150, 157, 162, 164, 176, 177, 182, 182, 194, 200, 215, 219, 240, 250, 271, 287, 299, 303, 310, 313, 343, 347, 357, 372, 424, 460, 482, 491, 502, 511, 586, 590, 595, 607], "highest_longitudinal_frequency_at_gamma_cm-1": 640, "frequencies_at_zone_boundary_cm-1": {"q = (0, 1/2, 1/2)": [35, 35, 57, 57, 61, 61, 76, 76, 81, 81, 96, 96, 102, 102, 108, 108, 113, 113, 148, 148, 148, 148, 162, 162, 171, 171, 180, 180, 214, 214, 222, 222, 265, 265, 291, 291, 304, 304, 310, 310, 339, 339, 376, 376, 449, 449, 475, 475, 541, 541, 595, 595, 608, 608], "q = (0, 0, 1/2)": [36, 36, 53, 53, 60, 60, 73, 73, 76, 76, 89, 89, 99, 99, 106, 106, 124, 124, 136, 136, 146, 146, 168, 168, 170, 170, 195, 195, 211, 211, 234, 234, 263, 263, 287, 287, 302, 302, 316, 316, 355, 355, 372, 372, 446, 446, 483, 483, 537, 537, 593, 593, 602, 602], "q = (1/2, 0, 0)": [37, 39, 45, 51, 72, 72, 81, 82, 87, 89, 96, 103, 106, 111, 116, 117, 119, 128, 132, 139, 148, 159, 162, 168, 174, 174, 184, 191, 213, 217, 230, 232, 239, 242, 276, 284, 304, 304, 306, 314, 346, 349, 367, 379, 434, 475, 494, 503, 507, 514, 586, 589, 616, 617], "q = (0, 1/2, 0)": [39, 39, 51, 51, 67, 67, 84, 84, 87, 87, 95, 95, 110, 110, 121, 121, 128, 128, 139, 139, 156, 156, 160, 160, 181, 181, 184, 184, 206, 206, 220, 220, 245, 245, 290, 290, 299, 299, 309, 309, 358, 358, 363, 363, 448, 448, 482, 482, 533, 533, 594, 594, 620, 620], "q = (1/2, 1/2, 1/2)": [43, 43, 59, 59, 74, 74, 76, 76, 92, 92, 95, 95, 104, 104, 110, 110, 112, 112, 135, 135, 136, 136, 171, 171, 171, 171, 185, 185, 214, 214, 227, 227, 264, 264, 279, 279, 305, 305, 319, 319, 336, 336, 362, 362, 451, 451, 511, 511, 513, 513, 593, 593, 607, 607], "q = (1/2, 0, 1/2)": [44, 44, 58, 58, 62, 62, 73, 73, 87, 87, 97, 97, 100, 100, 113, 113, 116, 116, 123, 123, 150, 150, 164, 164, 182, 182, 200, 200, 202, 202, 226, 226, 254, 254, 291, 291, 302, 302, 315, 315, 338, 338, 377, 377, 467, 467, 495, 495, 510, 510, 591, 591, 608, 608], "q = (1/2, 1/2, 0)": [52, 52, 56, 56, 72, 72, 86, 86, 89, 89, 95, 95, 108, 108, 113, 113, 138, 138, 141, 141, 151, 151, 161, 161, 173, 173, 186, 186, 206, 206, 226, 226, 240, 240, 280, 280, 306, 306, 330, 330, 339, 339, 363, 363, 452, 452, 476, 476, 538, 538, 598, 598, 604, 604]}, "dispersion_cm-1": {"(ζ, 0, 0)": {"ζ = 0": [0, 0, 0, 53, 60, 75, 78, 78, 84, 86, 92, 97, 101, 115, 122, 124, 130, 138, 139, 145, 150, 157, 161, 165, 176, 181, 182, 184, 200, 215, 219, 221, 240, 250, 271, 287, 299, 310, 313, 329, 347, 357, 368, 372, 424, 482, 489, 502, 511, 516, 586, 590, 607, 626], "ζ = 1/4*": [21, 22, 40, 56, 68, 69, 80, 80, 82, 84, 95, 98, 107, 111, 119, 123, 123, 133, 138, 141, 148, 159, 162, 166, 175, 179, 182, 187, 206, 216, 225, 226, 239, 247, 272, 290, 293, 309, 313, 322, 348, 350, 367, 376, 429, 477, 496, 497, 513, 513, 587, 589, 610, 624], "ζ = 1/2": [37, 39, 45, 51, 72, 72, 81, 82, 87, 89, 96, 103, 106, 111, 116, 117, 119, 128, 132, 139, 148, 159, 162, 168, 174, 174, 184, 191, 213, 217, 230, 232, 239, 242, 276, 284, 304, 304, 306, 314, 346, 349, 367, 379, 434, 475, 494, 503, 507, 514, 586, 589, 616, 617]}, "(0, ζ, 0)": {"ζ = 0": [0, 0, 0, 53, 60, 75, 77, 81, 84, 86, 91, 92, 106, 112, 118, 122, 124, 130, 141, 145, 150, 161, 164, 173, 176, 177, 182, 190, 194, 215, 219, 240, 250, 251, 271, 287, 299, 303, 310, 323, 343, 347, 372, 375, 437, 460, 482, 491, 502, 543, 590, 595, 607, 640], "ζ = 1/4*": [22, 28, 46, 51, 61, 69, 80, 81, 89, 89, 93, 94, 102, 111, 116, 122, 128, 134, 135, 144, 152, 158, 160, 171, 176, 177, 187, 187, 196, 213, 222, 231, 238, 256, 279, 291, 296, 303, 307, 319, 349, 350, 368, 372, 440, 457, 483, 483, 517, 541, 589, 603, 604, 634], "ζ = 1/2": [39, 39, 51, 51, 67, 67, 84, 84, 87, 87, 95, 95, 110, 110, 121, 121, 128, 128, 139, 139, 156, 156, 160, 160, 181, 181, 184, 184, 206, 206, 220, 220, 245, 245, 290, 290, 299, 299, 309, 309, 358, 358, 363, 363, 448, 448, 482, 482, 533, 533, 594, 594, 620, 620]}, "(0, 0, ζ)": {"ζ = 0": [0, 0, 0, 53, 60, 75, 78, 83, 84, 86, 92, 92, 97, 112, 115, 122, 124, 130, 138, 145, 150, 157, 161, 164, 176, 177, 182, 187, 200, 215, 219, 238, 250, 271, 287, 287, 299, 310, 313, 336, 347, 357, 372, 372, 424, 460, 482, 502, 511, 553, 586, 590, 607, 610], "ζ = 1/4*": [23, 25, 44, 53, 59, 62, 70, 72, 83, 87, 89, 99, 104, 104, 109, 115, 119, 131, 131, 142, 143, 157, 162, 164, 174, 177, 188, 194, 203, 216, 231, 232, 254, 274, 286, 287, 292, 303, 317, 321, 356, 359, 369, 370, 430, 459, 482, 488, 524, 548, 587, 595, 600, 610], "ζ = 1/2": [36, 36, 53, 53, 60, 60, 73, 73, 76, 76, 89, 89, 99, 99, 106, 106, 124, 124, 136, 136, 146, 146, 168, 168, 170, 170, 195, 195, 211, 211, 234, 234, 263, 263, 287, 287, 302, 302, 316, 316, 355, 355, 372, 372, 446, 446, 483, 483, 537, 537, 593, 593, 602, 602]}}, "density_of_states": {"bin_width_cm-1": 40, "percent_of_modes": [2, 12, 17, 11, 11, 8, 4, 10, 5, 4, 1, 4, 4, 3, 3, 4]}, "mean_frequency_cm-1": 243, "mean_frequency_by_element_cm-1": {"Sr": 133, "Bi": 113, "O": 339}, "debye_temperature_of_the_mean_frequency_K": 466, "widest_gap_cm-1": 30, "branch_groups": [{"branches": 44, "range_cm-1": [0, 394], "kinetic_energy_percent": {"O": 46, "Sr": 27, "Bi": 26}}, {"branches": 6, "range_cm-1": [424, 569], "kinetic_energy_percent": {"O": 96}}, {"branches": 4, "range_cm-1": [583, 640], "kinetic_energy_percent": {"O": 96}}], "zero_point_energy_meV_per_atom": 45.1, "vibrational_free_energy_meV_per_atom": {"50 K": 45, "100 K": 41, "200 K": 24, "298 K": -1, "600 K": -121, "1000 K": -337}, "vibrational_entropy_J_per_K_mol_atoms": {"50 K": 3.7, "100 K": 10.2, "200 K": 21.2, "298 K": 29.3, "600 K": 45.4, "1000 K": 57.8}, "isochoric_heat_capacity_J_per_K_mol_atoms": {"50 K": 6.4, "100 K": 12.6, "200 K": 18.9, "298 K": 21.6, "600 K": 24.0, "1000 K": 24.6}, "isochoric_specific_heat_at_298_K_J_per_g_K": 0.289, "mean_on_site_force_constant_N_per_m": {"Sr": 110, "Bi": 270, "O": 131}, "rms_displacement_along_one_axis_at_298_K_Å": {"Sr": 0.101, "Bi": 0.088, "O": 0.113}, "rms_displacement_along_one_axis_at_0_K_Å": {"Sr": 0.043, "Bi": 0.032, "O": 0.065}, "rms_displacement_by_axis_at_298_K_Å": {"Sr": {"a": 0.107, "b": 0.088, "c": 0.104}, "Bi": {"a": 0.089, "b": 0.087, "c": 0.089}, "O": {"a": 0.115, "b": 0.11, "c": 0.111}}}, "measured": ["Measured on Sr2Bi2O5 (phase not stated): heat capacity 201.9 J/(mol K), or 22.43 J/(K·mol of atoms) (298.15 K).", "Measured on Sr2Bi2O5 (phase not stated): heat capacity 201.9 J/(mol K) (298.15 K).", "Measured on Sr2Bi2O5 (phase not stated): standard entropy 261.2 J/(mol K), or 29.02 J/(K·mol of atoms) (298.15 K, low-temperature heat capacity).", "Measured on Sr2Bi2O5 (phase not stated): standard entropy 261.2 J/(mol K) (298.15 K, low-temperature heat capacity)."], "structure": {"cell": {"a": 7.175, "b": 7.034, "c": 6.306, "beta": 103.94}, "sites": [["Sr", "4e", 0.3773, 0.0754, 0.2117], ["Bi", "4e", 0.1217, 0.6197, 0.2318], ["O", "2a", 0, 0, 0], ["O", "4e", 0.3064, 0.7007, 0.9542], ["O", "4e", 0.3214, 0.097, 0.7995]], "relaxed_in": "r²SCAN", "starting_structure": "a guess, made by putting other elements into another crystal's structure, and relaxing or resizing it with learned potentials"}, "ground_state": {"method": "r²SCAN", "program": "dft", "energy_above_hull_meV_per_atom": 16, "magnetic_order": "none"}, "notes_on_the_results": {"notes": ["The zone's boundary is listed only where a wave doubles the cell. The softest mode there has 64% of its kinetic energy on Bi, 26% on Sr and 11% on O.", "The remaining notes are on the crystal's structure and ground state.", "The crystal lies 16 meV per atom above another structure of this formula, one from the Materials Project in space group Pnma.", "Without spin–orbit coupling, a wide gap in r²SCAN of an oxide of Bi is typically within about 10% of the measured edge of absorption."]}, "run_times": {"this_property": ["r²SCAN single point (18 atoms, 64 k-points): 27 s on 4 vCPUs (AMD EPYC).", "r²SCAN single point, 131 runs: from 8 s (18 atoms, 64 k-points) to 44 s (36 atoms, 32 k-points) on 16 vCPUs, summing to 49 min.", "r²SCAN DFPT permittivity and Born charges with their ground state (18 atoms, 60 k-points, further k-points of its own for the field's response): 30 s on 16 vCPUs (AMD EPYC).", "phonopy, phonon spectrum and thermal properties from given force constants (18 atoms): 9 s on 4 vCPUs (Intel Xeon).", "phonopy, phonon density of states from given force constants (18 atoms): 3 s on 4 vCPUs (Intel Xeon).", "phonopy, phonon dispersion from given force constants (18 atoms): 2 s on 4 vCPUs (Intel Xeon).", "Together these used 13 vCPU-hours."]}}